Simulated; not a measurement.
{"formula": "Mg8PtZn2", "space_group": "C2/m", "property": "orbital make-up of the electronic states", "method": {"name": "r²SCAN, with Löwdin's projections of the states", "program": "our DFT code", "known_error": "In our tests on 61 crystals, our DFT code and VASP agreed within 0.05 eV on a centre and 1 point on a share nine times in ten, but another choice of orbitals often changes a share by 10 to 60% of itself, and typically moves a centre by 0.1 eV, or by 0.3 for an early metal's d and 0.7 for a metal's p."}, "notes": ["Our DFT code projects the states on free atoms' orbitals, made orthogonal by Löwdin's method, and our own script averages over energy, so counts and shares are approximate.", "A shell's centre is the mean energy of the middle 80% of its filled states, over all its element's atoms, and its marks are the means around their 10% and 90% points. Its count includes its share of the bonds, so a formally empty shell has one too.", "In our tests against measurement (in arXiv:1505.05245 and arXiv:2007.11150), r²SCAN put the d states of Zn and Cd 1.6 to 3.2 eV too high.", "Energies are from the Fermi level, and states are counted down to −12 eV, or −17 for Zn 3d. A shell may have gaps between its marks, so its centre is a mean and needn't be a level. Weight in a distant band can pull a mark far out, and the centre too.", "Densities of states are of both spins, and are converged to about 5%, except beside narrow peaks and in dips. Those at the Fermi level are averaged over about 0.1 eV, so beside a steep edge they take in its tail.", "These states are calculated without spin–orbit coupling, which would split Pt 5d."], "caution": "Some of these results are doubtful; see the notes after them.", "values": {"filled_shells": {"Pt 5d": {"electrons_per_atom": 9.5, "centre_eV": -3.47, "lower_mark_eV": -4.1, "upper_mark_eV": -2.4}, "Zn 3d": {"electrons_per_atom": 10.0, "centre_eV": -7.53, "lower_mark_eV": -7.6, "upper_mark_eV": -7.5}}, "states_at_the_fermi_level_per_eV_per_atom": 0.29, "mean_states_per_eV_per_atom_in_ranges_from_the_fermi_level": {"−1.5 to 0 eV": 0.35, "−0.3 to 0 eV": 0.31, "0 to 0.3 eV": 0.29, "0 to 1.5 eV": 0.31}, "shares_at_the_fermi_level_percent": {"Pt 5d": 3, "the rest": 97}, "states_at_the_fermi_level_per_eV_per_atom_of_its_element": {"Pt 5d": 0.097, "Zn 3d": 0.003}}, "structure": {"cell": {"a": 15.229, "b": 4.578, "c": 6.632, "beta": 113.44}, "sites": [["Mg", "4i", 0.1049, 0, 0.432], ["Mg", "4i", 0.1623, 0, 0.9282], ["Mg", "4i", 0.3155, 0, 0.7465], ["Mg", "4i", 0.4798, 0, 0.2173], ["Pt", "2a", 0, 0, 0], ["Zn", "4i", 0.3186, 0, 0.3265]], "relaxed_in": "r²SCAN", "starting_structure": "a calculated one from the Alexandria database"}, "ground_state": {"method": "r²SCAN", "program": "our DFT code", "energy_above_hull_meV_per_atom": 33, "magnetic_order": "none"}, "notes_on_the_results": {"notes": ["Within 1.5 eV of the Fermi level the density of states, per eV and atom and averaged over about 0.1 eV, is highest (0.37) at −0.90 eV. Within 1.5 eV of the Fermi level it is lowest (0.27) at +0.70 eV.", "The rest of the states lies in shells that aren't named, such as most elements' outer s, or in no orbital, as between the atoms. At the Fermi level it is so large that the named shells are a poor description. Most metals' empty p shells aren't projected on, so their neighbours' counts and shares take in part of that weight."]}, "run_times": {"this_property": ["Our DFT code, r²SCAN single point with density of states (11 atoms, 384 k-points, 2,475-point k-mesh for the density of states): 32 s on 16 vCPUs (AMD EPYC)."]}}